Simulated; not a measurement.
{"material": "amorphous Hf₀.₆Sc₀.₄O₁.₈ on monolayer MoTe₂", "family": "amorphous insulators on monolayer channels", "design": {"channel": "MoTe2", "host": "Hf", "guest": "Sc", "share": 0.4, "nitrogen": 0}, "what": "one periodic stack of amorphous Hf₀.₆Sc₀.₄O₁.₈ and monolayer MoTe₂, with two interfaces", "formula": "Hf30Mo12Sc20H8O94Te24", "method": "A stack is periodic, with one perfect trigonal prismatic sheet of 12 formula units between the two faces of a film of the insulator. The film was melted and quenched alone by the learned potential PET-MAD, with every mass set to 25 u, and four hydrogens on each face, which extra anions balance (two H₂O in an oxide). Restraints kept it within 21 Å, the anions apart, and each hydrogen on an anion near its face. That potential, with D3's dispersion, laid the sheet on the film and set the stack's height. Then r²SCAN+rVV10 relaxed its atoms for up to about eight steps at Γ, and r²SCAN at one other k-point lined up the sheet and the film's middle by the potentials at their atoms. The insulator's edges are medians over 6 cells of the glass alone, which PET-MAD quenched and r²SCAN relaxed. They are from PBE0 with 1/ε∞ of exact exchange, in one snapshot of PET-MAD's zero-point and 300 K vibrations. The sheet is cut from the 2H crystal, as r²SCAN+rVV10 relaxes that. Its edges are the free sheet's in HSE06, each moved as spin–orbit coupling moves r²SCAN's. The code is our DFT code, but for the crystal, the spin–orbit shifts and the glass's ε∞, which are VASP's.", "check_against_measurements": {"summary": "This method failed its check, against 20 barriers for holes by photoemission on MoS₂ and WS₂ of one or more layers. A change of insulator was 1.31 eV off (root mean square), where 0.5 was allowed and predicting no change gives 1.28. The values were 1.0 eV off, and the worst, one each of TiO₂ and ZnO, 2.5 eV. Three changes of channel on silica were 0.95 eV off, against 0.57. Six conduction edges by internal photoemission were from 0.4 eV too low to 1.4 eV too high. These figures are from before hydrogen was tethered to the anions in the melt. The channel's gap, which the barrier for electrons subtracts, is unchecked, as are the density, the permittivity and the bonds.", "properties": {}}, "caveats": ["The barriers rest on the dipoles of the film's faces, which the potential and the assumed amount of hydrogen set, and the standard errors leave that out. The potential feels no long-range field, and nothing keeps a film unpolarised. So a stack's barriers are for the film's middle, between faces whose own can differ by 2 eV. An insulator that is grown on a sheet may meet it quite differently, and its screening of the sheet's gap isn't included.", "A stack has a gap if r²SCAN gives it over 0.3 eV at its one k-point. The others are averaged in, and the mean is unsound if they are the majority.", "By our own rule, a cell is partly crystallised if its cations' strongest Bragg peak is over half a perfect crystal's. Glassy ones have 0.15 to 0.4 of it, and some lie between.", "The hybrid's gaps of these glasses can miss those of real films by about 2 eV either way. Silica's is 9.9 eV against a measured 8.9 (Afanas'ev and Stesmans, 2000).", "The quick quench leaves defects in some films, such as molecules of water, or silicon with under four anions."], "this_stack": {"electron_barrier_ev": 2.369, "hole_barrier_ev": 2.332, "r2scan_gap_at_one_k_point_ev": 1.502}, "mean_of_all_stacks": {"electron_barrier_ev": 2.076, "hole_barrier_ev": 2.625, "percent_with_a_gap": 100.0}, "partly_crystallised": false, "strongest_bragg_peak_of_the_cations": 0.285, "closest_pair_across_without_hydrogen": {"atoms": "Te–O", "angstrom": 3.13}, "hydrogens_on_no_anion": 0, "oxygens_with_two_or_more_hydrogens": 1, "quench_ps": 14.4, "structure_from_learned_potential": {"lattice_angstrom": [[12.271, 0.0, 0.0], [-6.135, 10.627, 0.0], [0.0, 0.0, 22.873]], "sites_fractional": [["Mo", 0.2029, 0.6833, 0.0677], ["Te", 0.8714, 0.351, 0.9902], ["Te", 0.8722, 0.3521, 0.1475], ["Mo", 0.3744, 0.0181, 0.0704], ["Te", 0.0367, 0.6844, 0.9896], ["Te", 0.0384, 0.683, 0.1482], ["Mo", 0.2064, 0.1864, 0.0705], ["Te", 0.8722, 0.8539, 0.9921], ["Te", 0.8702, 0.8501, 0.1487], ["Mo", 0.3701, 0.517, 0.0689], ["Te", 0.0382, 0.1848, 0.9925], ["Te", 0.0399, 0.1873, 0.1479], ["Mo", 0.5382, 0.8504, 0.0676], ["Te", 0.2042, 0.517, 0.9894], ["Te", 0.2045, 0.5196, 0.1477], ["Mo", 0.537, 0.3508, 0.0698], ["Te", 0.2071, 0.0169, 0.9941], ["Te", 0.2052, 0.0174, 0.148], ["Mo", 0.7046, 0.6845, 0.0693], ["Te", 0.3706, 0.3499, 0.9908], ["Te", 0.3719, 0.3526, 0.1488], ["Mo", 0.8716, 0.0186, 0.0711], ["Te", 0.5375, 0.6828, 0.9899], ["Te", 0.5368, 0.6835, 0.1466], ["Mo", 0.7052, 0.1847, 0.0694], ["Te", 0.3719, 0.8525, 0.99], ["Te", 0.37, 0.8467, 0.1458], ["Mo", 0.8721, 0.518, 0.0689], ["Te", 0.5386, 0.1845, 0.9914], ["Te", 0.5395, 0.1853, 0.1487], ["Mo", 0.0366, 0.8489, 0.0704], ["Te", 0.7034, 0.5162, 0.991], ["Te", 0.7051, 0.5178, 0.1479], ["Mo", 0.039, 0.3534, 0.0691], ["Te", 0.7077, 0.0191, 0.991], ["Te", 0.7013, 0.0154, 0.1473], ["Hf", 0.6999, 0.0415, 0.5505], ["O", 0.1771, 0.4464, 0.3914], ["O", 0.253, 0.7279, 0.2835], ["O", 0.6812, 0.5836, 0.3145], ["Hf", 0.0853, 0.8912, 0.4743], ["O", 0.4803, 0.2119, 0.372], ["Sc", 0.4435, 0.8171, 0.302], ["Hf", 0.8562, 0.1889, 0.4213], ["Hf", 0.6002, 0.419, 0.3734], ["O", 0.5924, 0.7849, 0.2838], ["Sc", 0.5987, 0.6936, 0.7814], ["Hf", 0.9743, 0.7953, 0.7059], ["Sc", 0.623, 0.2387, 0.7799], ["Hf", 0.1027, 0.1655, 0.7751], ["Sc", 0.1282, 0.528, 0.6481], ["O", 0.7263, 0.7655, 0.501], ["O", 0.8138, 0.7648, 0.7602], ["O", 0.0868, 0.3576, 0.607], ["O", 0.1678, 0.3786, 0.2846], ["Hf", 0.7782, 0.5808, 0.7913], ["O", 0.8697, 0.5622, 0.5079], ["Sc", 0.8348, 0.4803, 0.6599], ["O", 0.2781, 0.7049, 0.8562], ["O", 0.2005, 0.6811, 0.5907], ["O", 0.2623, 0.3308, 0.5399], ["O", 0.3061, 0.9365, 0.5593], ["O", 0.298, 0.2782, 0.4253], ["Sc", 0.394, 0.6679, 0.7044], ["Hf", 0.382, 0.8355, 0.5713], ["O", 0.7671, 0.2038, 0.8105], ["O", 0.8853, 0.0472, 0.3767], ["Sc", 0.6179, 0.2174, 0.4662], ["O", 0.0959, 0.051, 0.8699], ["O", 0.7507, 0.5703, 0.7017], ["O", 0.8757, 0.0546, 0.2552], ["O", 0.4839, 0.7978, 0.773], ["Sc", 0.4138, 0.4006, 0.4876], ["Hf", 0.1677, 0.541, 0.3129], ["O", 0.7779, 0.9468, 0.596], ["O", 0.0256, 0.8343, 0.5597], ["O", 0.5667, 0.0368, 0.6011], ["O", 0.7143, 0.8504, 0.8293], ["O", 0.4162, 0.5597, 0.7649], ["O", 0.8509, 0.1849, 0.602], ["Sc", 0.021, 0.1877, 0.2997], ["O", 0.8732, 0.8332, 0.6514], ["Hf", 0.7399, 0.0246, 0.8103], ["Hf", 0.5323, 0.6945, 0.4971], ["Hf", 0.1319, 0.6603, 0.791], ["O", 0.3844, 0.8726, 0.3733], ["O", 0.5853, 0.3718, 0.467], ["O", 0.773, 0.2282, 0.5072], ["O", 0.9615, 0.9749, 0.4925], ["O", 0.9758, 0.6645, 0.6471], ["O", 0.3474, 0.2229, 0.6135], ["Sc", 0.7608, 0.8964, 0.6818], ["O", 0.0807, 0.509, 0.5012], ["Hf", 0.1098, 0.1633, 0.5158], ["Sc", 0.9649, 0.5565, 0.4383], ["O", 0.2445, 0.857, 0.7982], ["O", 0.9236, 0.0696, 0.8246], ["O", 0.6032, 0.5701, 0.4253], ["O", 0.1497, 0.9205, 0.6728], ["Sc", 0.5824, 0.1351, 0.3196], ["O", 0.9984, 0.2637, 0.743], ["O", 0.0579, 0.9392, 0.7704], ["O", 0.0223, 0.7543, 0.3191], ["Hf", 0.9234, 0.3594, 0.7794], ["Sc", 0.5257, 0.9152, 0.4304], ["O", 0.4541, 0.4244, 0.6742], ["Hf", 0.8638, 0.8487, 0.5658], ["O", 0.4576, 0.4412, 0.3378], ["O", 0.4684, 0.037, 0.7726], ["Hf", 0.2756, 0.3746, 0.3538], ["O", 0.5126, 0.3069, 0.7551], ["O", 0.9175, 0.7855, 0.4281], ["O", 0.2297, 0.3149, 0.8145], ["Hf", 0.561, 0.6475, 0.3464], ["O", 0.1705, 0.2515, 0.6904], ["O", 0.7367, 0.0099, 0.4643], ["Sc", 0.4001, 0.3925, 0.7762], ["O", 0.9115, 0.3829, 0.4192], ["O", 0.9798, 0.6737, 0.7691], ["Hf", 0.9839, 0.1854, 0.6579], ["O", 0.7783, 0.4167, 0.7883], ["Hf", 0.0316, 0.6634, 0.5624], ["Sc", 0.8496, 0.3663, 0.3311], ["O", 0.946, 0.4724, 0.5933], ["Hf", 0.5367, 0.0177, 0.6865], ["O", 0.6961, 0.2042, 0.3923], ["Hf", 0.7503, 0.9465, 0.3116], ["O", 0.9259, 0.2529, 0.3396], ["O", 0.9585, 0.4489, 0.7037], ["O", 0.203, 0.9523, 0.4048], ["O", 0.5752, 0.7738, 0.4154], ["Sc", 0.244, 0.0311, 0.6002], ["O", 0.5341, 0.5443, 0.5485], ["O", 0.5339, 0.0399, 0.4861], ["O", 0.7665, 0.655, 0.5807], ["O", 0.1016, 0.7367, 0.4793], ["O", 0.3784, 0.6116, 0.3318], ["O", 0.2016, 0.0669, 0.5109], ["O", 0.6637, 0.3497, 0.304], ["O", 0.3906, 0.068, 0.6726], ["Hf", 0.8555, 0.6961, 0.3513], ["O", 0.2114, 0.6316, 0.7232], ["O", 0.6034, 0.5405, 0.8108], ["O", 0.7393, 0.2144, 0.2682], ["O", 0.2687, 0.9947, 0.2983], ["O", 0.4739, 0.9878, 0.2622], ["O", 0.5565, 0.8419, 0.5457], ["O", 0.9249, 0.0375, 0.7084], ["O", 0.6038, 0.7065, 0.686], ["O", 0.9974, 0.4921, 0.2904], ["O", 0.4237, 0.8328, 0.6584], ["O", 0.3717, 0.5367, 0.4662], ["Hf", 0.6281, 0.5694, 0.64], ["O", 0.6363, 0.2171, 0.6953], ["Sc", 0.2908, 0.1278, 0.3723], ["O", 0.6431, 0.4051, 0.6218], ["O", 0.5886, 0.9802, 0.8627], ["Hf", 0.4271, 0.8812, 0.8238], ["O", 0.7716, 0.8083, 0.3512], ["Hf", 0.4972, 0.2704, 0.668], ["Hf", 0.284, 0.3588, 0.6283], ["Sc", 0.7091, 0.5682, 0.5009], ["Hf", 0.2012, 0.8188, 0.3462], ["O", 0.1492, 0.6397, 0.3875], ["O", 0.3722, 0.7491, 0.4846], ["Hf", 0.9516, 0.3378, 0.5449], ["Hf", 0.2608, 0.9992, 0.7435], ["O", 0.6216, 0.9857, 0.3434], ["O", 0.0563, 0.1134, 0.5951], ["Hf", 0.232, 0.5836, 0.4527], ["O", 0.0422, 0.4942, 0.8299], ["O", 0.8096, 0.5247, 0.3854], ["O", 0.3055, 0.5333, 0.6428], ["O", 0.683, 0.9999, 0.7239], ["Sc", 0.8137, 0.8946, 0.4345], ["O", 0.2692, 0.1554, 0.7626], ["O", 0.1812, 0.1876, 0.3291], ["O", 0.86, 0.7055, 0.8646], ["Sc", 0.9013, 0.8875, 0.8257], ["O", 0.9965, 0.2332, 0.4841], ["H", 0.2179, 0.9946, 0.2661], ["H", 0.6748, 0.3901, 0.2666], ["H", 0.7806, 0.1677, 0.2578], ["H", 0.3932, 0.9845, 0.2587], ["H", 0.087, 0.1034, 0.8993], ["H", 0.1665, 0.0416, 0.8825], ["H", 0.2859, 0.6337, 0.8674], ["H", 0.8136, 0.6787, 0.9007]]}, "structure_after_r2scan": {"lattice_angstrom": [[12.271, 0.0, 0.0], [-6.135, 10.627, 0.0], [0.0, 0.0, 22.873]], "sites_fractional": [["Mo", 0.224, 0.6948, 0.062], ["Te", 0.8935, 0.3596, 0.9843], ["Te", 0.8927, 0.3602, 0.144], ["Mo", 0.3995, 0.0265, 0.0645], ["Te", 0.0577, 0.6929, 0.983], ["Te", 0.06, 0.6916, 0.1439], ["Mo", 0.2279, 0.1973, 0.0657], ["Te", 0.8936, 0.864, 0.9869], ["Te", 0.8912, 0.8574, 0.1446], ["Mo", 0.3954, 0.5254, 0.0633], ["Te", 0.059, 0.1939, 0.9882], ["Te", 0.0608, 0.1954, 0.1446], ["Mo", 0.5571, 0.8551, 0.0615], ["Te", 0.2251, 0.5248, 0.9858], ["Te", 0.2274, 0.5294, 0.1412], ["Mo", 0.5541, 0.3542, 0.0643], ["Te", 0.2286, 0.026, 0.9897], ["Te", 0.2272, 0.0247, 0.1414], ["Mo", 0.7253, 0.6951, 0.0636], ["Te", 0.3914, 0.3575, 0.9844], ["Te", 0.3939, 0.3614, 0.1445], ["Mo", 0.8947, 0.027, 0.0668], ["Te", 0.5593, 0.6905, 0.9826], ["Te", 0.5588, 0.692, 0.1422], ["Mo", 0.7264, 0.1964, 0.0641], ["Te", 0.3929, 0.8605, 0.9837], ["Te", 0.3924, 0.8544, 0.1409], ["Mo", 0.8972, 0.5263, 0.0637], ["Te", 0.5605, 0.1928, 0.9842], ["Te", 0.5604, 0.1932, 0.1441], ["Mo", 0.0554, 0.8542, 0.0646], ["Te", 0.7244, 0.5228, 0.9878], ["Te", 0.7262, 0.5253, 0.1411], ["Mo", 0.0573, 0.3592, 0.0649], ["Te", 0.7299, 0.0282, 0.9865], ["Te", 0.7206, 0.0235, 0.1411], ["Hf", 0.6929, 0.0408, 0.5525], ["O", 0.1703, 0.4435, 0.3918], ["O", 0.2504, 0.7296, 0.2852], ["O", 0.6766, 0.5811, 0.3139], ["Hf", 0.0777, 0.8879, 0.4755], ["O", 0.4762, 0.2104, 0.3718], ["Sc", 0.4411, 0.8177, 0.3039], ["Hf", 0.8524, 0.186, 0.4223], ["Hf", 0.5963, 0.4184, 0.3732], ["O", 0.5891, 0.7864, 0.2849], ["Sc", 0.5963, 0.6947, 0.7826], ["Hf", 0.9647, 0.787, 0.7059], ["Sc", 0.6147, 0.2328, 0.7831], ["Hf", 0.1028, 0.1749, 0.7795], ["Sc", 0.1199, 0.5249, 0.6503], ["O", 0.7173, 0.762, 0.5039], ["O", 0.8067, 0.7601, 0.7611], ["O", 0.0799, 0.3535, 0.6096], ["O", 0.1695, 0.3839, 0.2842], ["Hf", 0.7733, 0.5778, 0.7918], ["O", 0.865, 0.5585, 0.508], ["Sc", 0.826, 0.4743, 0.6592], ["O", 0.2772, 0.6995, 0.8561], ["O", 0.1947, 0.6761, 0.5916], ["O", 0.253, 0.3263, 0.5419], ["O", 0.2988, 0.9321, 0.5616], ["O", 0.2926, 0.275, 0.4259], ["Sc", 0.3857, 0.6656, 0.7069], ["Hf", 0.3752, 0.8318, 0.5732], ["O", 0.7618, 0.2017, 0.8111], ["O", 0.8758, 0.0417, 0.3796], ["Sc", 0.6145, 0.2174, 0.4674], ["O", 0.1059, 0.0622, 0.8668], ["O", 0.7473, 0.569, 0.7021], ["O", 0.8736, 0.0535, 0.2554], ["O", 0.4799, 0.7988, 0.7739], ["Sc", 0.4043, 0.3936, 0.4905], ["Hf", 0.1655, 0.5429, 0.3143], ["O", 0.7701, 0.9433, 0.5967], ["O", 0.0183, 0.8296, 0.5606], ["O", 0.5594, 0.033, 0.6035], ["O", 0.7138, 0.8522, 0.8287], ["O", 0.4132, 0.5627, 0.7682], ["O", 0.8444, 0.1821, 0.6037], ["Sc", 0.0227, 0.194, 0.2951], ["O", 0.8667, 0.8321, 0.6528], ["Hf", 0.7409, 0.0259, 0.8094], ["Hf", 0.5254, 0.6913, 0.4992], ["Hf", 0.1279, 0.6601, 0.7939], ["O", 0.3808, 0.8738, 0.376], ["O", 0.5785, 0.3714, 0.4674], ["O", 0.7693, 0.2286, 0.5082], ["O", 0.9536, 0.9713, 0.4941], ["O", 0.9695, 0.6588, 0.6474], ["O", 0.3387, 0.22, 0.6161], ["Sc", 0.7503, 0.8922, 0.6818], ["O", 0.0751, 0.5059, 0.5018], ["Hf", 0.0996, 0.1569, 0.5191], ["Sc", 0.9605, 0.5541, 0.4377], ["O", 0.2401, 0.8552, 0.8011], ["O", 0.9236, 0.0705, 0.8278], ["O", 0.6114, 0.5766, 0.424], ["O", 0.1401, 0.9144, 0.6736], ["Sc", 0.5782, 0.1343, 0.3208], ["O", 0.9927, 0.2626, 0.7464], ["O", 0.0515, 0.9258, 0.7722], ["O", 0.0175, 0.7511, 0.3242], ["Hf", 0.9161, 0.3597, 0.7813], ["Sc", 0.5233, 0.9144, 0.4324], ["O", 0.4455, 0.4206, 0.6781], ["Hf", 0.857, 0.8448, 0.5675], ["O", 0.4538, 0.4424, 0.3405], ["O", 0.4641, 0.035, 0.7753], ["Hf", 0.2716, 0.3748, 0.3555], ["O", 0.5058, 0.3037, 0.7586], ["O", 0.9073, 0.7795, 0.4312], ["O", 0.2312, 0.3226, 0.8172], ["Hf", 0.559, 0.6482, 0.3473], ["O", 0.1612, 0.2483, 0.693], ["O", 0.731, 0.0082, 0.4664], ["Sc", 0.4036, 0.3988, 0.7788], ["O", 0.9094, 0.3805, 0.4185], ["O", 0.9725, 0.6665, 0.7695], ["Hf", 0.9749, 0.1812, 0.6616], ["O", 0.7703, 0.4127, 0.7903], ["Hf", 0.0268, 0.66, 0.5627], ["Sc", 0.846, 0.3623, 0.3315], ["O", 0.9407, 0.4695, 0.5938], ["Hf", 0.5268, 0.0126, 0.6891], ["O", 0.6923, 0.203, 0.3935], ["Hf", 0.7486, 0.9484, 0.3127], ["O", 0.923, 0.248, 0.3399], ["O", 0.9465, 0.4401, 0.7037], ["O", 0.1958, 0.9529, 0.4061], ["O", 0.5728, 0.7729, 0.4178], ["Sc", 0.2358, 0.0268, 0.6025], ["O", 0.5257, 0.54, 0.5499], ["O", 0.532, 0.04, 0.4882], ["O", 0.7594, 0.6501, 0.5822], ["O", 0.0961, 0.735, 0.4796], ["O", 0.3756, 0.6146, 0.3346], ["O", 0.1934, 0.0633, 0.5138], ["O", 0.6606, 0.3475, 0.3046], ["O", 0.3803, 0.063, 0.6754], ["Hf", 0.8485, 0.6929, 0.3533], ["O", 0.2023, 0.6284, 0.7252], ["O", 0.5981, 0.539, 0.8117], ["O", 0.736, 0.2108, 0.269], ["O", 0.2644, 0.994, 0.2995], ["O", 0.4714, 0.9872, 0.2633], ["O", 0.5504, 0.8402, 0.5468], ["O", 0.9107, 0.0329, 0.7121], ["O", 0.5974, 0.7016, 0.687], ["O", 0.9945, 0.4911, 0.2923], ["O", 0.4149, 0.8283, 0.6601], ["O", 0.3687, 0.532, 0.4646], ["Hf", 0.6201, 0.5642, 0.6411], ["O", 0.626, 0.2125, 0.6977], ["Sc", 0.2854, 0.1272, 0.3723], ["O", 0.6328, 0.3997, 0.6244], ["O", 0.5902, 0.9796, 0.8628], ["Hf", 0.4252, 0.8805, 0.8269], ["O", 0.7669, 0.8069, 0.3515], ["Hf", 0.4871, 0.2651, 0.6719], ["Hf", 0.2745, 0.3544, 0.6308], ["Sc", 0.7055, 0.5668, 0.5007], ["Hf", 0.1985, 0.8195, 0.3483], ["O", 0.1482, 0.6401, 0.3895], ["O", 0.3664, 0.7431, 0.4867], ["Hf", 0.9473, 0.3345, 0.5467], ["Hf", 0.2471, 0.9928, 0.7457], ["O", 0.617, 0.9842, 0.3454], ["O", 0.0482, 0.1093, 0.5985], ["Hf", 0.2269, 0.5796, 0.4538], ["O", 0.0359, 0.4933, 0.8319], ["O", 0.8039, 0.5206, 0.3863], ["O", 0.2977, 0.5289, 0.6462], ["O", 0.6751, 0.9976, 0.724], ["Sc", 0.803, 0.889, 0.4361], ["O", 0.2588, 0.1507, 0.7641], ["O", 0.1768, 0.189, 0.3287], ["O", 0.8551, 0.7044, 0.8645], ["Sc", 0.8997, 0.8862, 0.8256], ["O", 0.9909, 0.2303, 0.4855], ["H", 0.2171, 0.9955, 0.266], ["H", 0.6744, 0.3882, 0.267], ["H", 0.7772, 0.1646, 0.2573], ["H", 0.3909, 0.9835, 0.258], ["H", 0.095, 0.1119, 0.8972], ["H", 0.1845, 0.0644, 0.8752], ["H", 0.2862, 0.6265, 0.8625], ["H", 0.8012, 0.6775, 0.8984]]}, "definitions": "The barrier for holes is the channel's valence edge less the insulator's, and that for electrons is the insulator's conduction edge less the channel's. By our own rule, the glass's valence edge passes over one filled level for every 20 anions, which in oxides usually puts it 0.2 to 0.7 eV under the highest, and with nitrogen can put it further. Its conduction edge passes over up to as many empty levels that are spread over fewer than ten atoms.", "run_times": ["r²SCAN and HSE06 on the channel in our DFT code, 2 runs (3 to 12 atoms): 17 to 235 s each on 16 vCPUs (AMD EPYC, Intel Xeon).", "melt, quench and vibrations of the glass with PET-MAD, 6 runs (98 atoms): 1,134 to 1,281 s each on 4 vCPUs (Intel Xeon).", "r²SCAN relaxation of the glass in our DFT code, 6 runs (98 atoms): 154 to 332 s each on 16 vCPUs (AMD EPYC, Intel Xeon).", "levels of the glass in our DFT code, once with HSE06 and twice with dielectric-dependent PBE0, 6 runs (98 atoms): 350 to 711 s each on 16 vCPUs (AMD EPYC, Intel Xeon).", "melt and quench of the film with PET-MAD, 16 runs (152 atoms): 2,460 to 2,853 s each on 4 vCPUs (AMD EPYC).", "relaxation of the sheet on the film with PET-MAD and D3, 16 runs (188 atoms): 469 to 1,089 s each on 4 vCPUs (AMD EPYC).", "r²SCAN+rVV10 relaxation of the stack in our DFT code, 16 runs (188 atoms): 131 to 362 s each on 16 vCPUs (AMD EPYC, Intel Xeon)."]}